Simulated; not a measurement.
{"formula": "Nb2V3Si", "space_group": "P6_3/mmc", "property": "orbital make-up of the electronic states", "method": {"name": "r²SCAN, with Löwdin's projections of the states", "program": "our DFT code", "known_error": "In our tests on 61 crystals, our DFT code and VASP agreed within 0.05 eV on a centre and 1 point on a share nine times in ten, but another choice of orbitals often changes a share by 10 to 60% of itself, and typically moves a centre by 0.1 eV, or by 0.3 for an early metal's d and 0.7 for a metal's p."}, "notes": ["Our DFT code projects the states on free atoms' orbitals, made orthogonal by Löwdin's method, and our own script averages over energy, so counts and shares are approximate.", "A shell's centre is the mean energy of the middle 80% of its filled states, over all its element's atoms, and its marks are the means around their 10% and 90% points. Its count includes its share of the bonds, so a formally empty shell has one too.", "Energies are from the Fermi level, and states are counted down to −17 eV. A shell may have gaps between its marks, so its centre is a mean and needn't be a level. Weight in a distant band can pull a mark far out, and the centre too.", "Densities of states are of both spins, and are converged to about 5%, except beside narrow peaks and in dips. Those at the Fermi level are averaged over about 0.1 eV, so beside a steep edge they take in its tail.", "The rest of the states lies in shells that aren't named, such as most elements' outer s, or in no orbital, as between the atoms. Most metals' empty p shells aren't projected on, so their neighbours' counts and shares take in part of that weight."], "values": {"filled_shells": {"Nb 4d": {"electrons_per_atom": 4.3, "centre_eV": -1.77, "lower_mark_eV": -4.1, "upper_mark_eV": -0.4}, "V 3d": {"electrons_per_atom": 4.0, "centre_eV": -1.46, "lower_mark_eV": -3.4, "upper_mark_eV": -0.3}, "Si 3p": {"electrons_per_atom": 3.0, "centre_eV": -3.54, "lower_mark_eV": -5.0, "upper_mark_eV": -1.2}}, "states_at_the_fermi_level_per_eV_per_atom": 0.82, "mean_states_per_eV_per_atom_in_ranges_from_the_fermi_level": {"−1.5 to 0 eV": 1.37, "−0.3 to 0 eV": 1.05, "0 to 0.3 eV": 0.79, "0 to 1.5 eV": 0.61}, "shares_at_the_fermi_level_percent": {"V 3d": 57, "Nb 4d": 26, "Si 3p": 4, "the rest": 12}, "states_at_the_fermi_level_per_eV_per_atom_of_its_element": {"Nb 4d": 0.65, "V 3d": 0.93, "Si 3p": 0.2}}, "structure": {"cell": {"a": 4.899, "c": 8.457}, "sites": [["Nb", "4f", "1/3", "2/3", 0.0609], ["V", "6h", 0.8301, 0.6602, 0.25], ["Si", "2a", 0, 0, 0]], "relaxed_in": "r²SCAN", "starting_structure": "a calculated one from the Alexandria database"}, "ground_state": {"method": "r²SCAN", "program": "our DFT code", "energy_above_hull_meV_per_atom": 30, "magnetic_order": "none"}, "notes_on_the_results": {"notes": ["Within 1.5 eV of the Fermi level the density of states, per eV and atom and averaged over about 0.1 eV, is highest (1.80) at −1.20 eV. It stays above half of that from −1.98 to −0.08 eV, which reaches beyond those 1.5 eV. Within 1.5 eV of the Fermi level it is lowest (0.26) at +0.70 eV."]}, "run_times": {"this_property": ["Our DFT code, r²SCAN single point with density of states (12 atoms, 405 k-points, 2,048-point k-mesh for the density of states): 18 s on 16 vCPUs (Intel Xeon)."]}}